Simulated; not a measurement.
{"formula": "La6AuZn", "space_group": "I4/mmm", "property": "orbital make-up of the electronic states", "method": {"name": "r²SCAN, with Löwdin's projections of the states", "program": "our DFT code", "known_error": "In our tests on 61 crystals, our DFT code and VASP agreed within 0.05 eV on a centre and 1 point on a share nine times in ten, but another choice of orbitals often changes a share by 10 to 60% of itself, and typically moves a centre by 0.1 eV, or by 0.3 for an early metal's d and 0.7 for a metal's p."}, "notes": ["Our DFT code projects the states on free atoms' orbitals, made orthogonal by Löwdin's method, and our own script averages over energy, so counts and shares are approximate.", "A shell's centre is the mean energy of the middle 80% of its filled states, over all its element's atoms, and its marks are the means around their 10% and 90% points. Its count includes its share of the bonds, so a formally empty shell has one too.", "In our tests against measurement (in arXiv:1505.05245 and arXiv:2007.11150), r²SCAN put the d states of Zn and Cd 1.6 to 3.2 eV too high.", "Energies are from the Fermi level, and states are counted down to −12 eV, or −17 for La 5d and Zn 3d. A shell may have gaps between its marks, so its centre is a mean and needn't be a level. Weight in a distant band can pull a mark far out, and the centre too.", "Densities of states are of both spins, and are converged to about 5%, except beside narrow peaks and in dips. Those at the Fermi level are averaged over about 0.1 eV, so beside a steep edge they take in its tail.", "The rest of the states lies in shells that aren't named, such as most elements' outer s, or in no orbital, as between the atoms. Most metals' empty p shells aren't projected on, so their neighbours' counts and shares take in part of that weight.", "The d shell of La is wide enough to take in part of the neighbours' states, so its weight in the filled states and at the Fermi level can be too high.", "The f shell of La is empty in the free atom, so its count is mixed in from other states, and its weight in the filled states and at the Fermi level depends much on the projection.", "These states are calculated without spin–orbit coupling, which would split Au 5d.", "The remaining notes are on the crystal's structure and ground state.", "r²SCAN can give a metal moments that are too large, or that the real one lacks, and can choose the wrong order."], "values": {"filled_shells": {"La 5d": {"electrons_per_atom": 2.3, "centre_eV": -1.09, "lower_mark_eV": -3.5, "upper_mark_eV": -0.2}, "La 4f": {"electrons_per_atom": 0.1, "centre_eV": -0.81, "lower_mark_eV": -3.4, "upper_mark_eV": -0.1}, "Au 5d": {"electrons_per_atom": 9.5, "centre_eV": -4.77, "lower_mark_eV": -4.9, "upper_mark_eV": -4.5}, "Zn 3d": {"electrons_per_atom": 9.9, "centre_eV": -7.22, "lower_mark_eV": -7.3, "upper_mark_eV": -7.2}}, "states_at_the_fermi_level_per_eV_per_atom": 0.81, "mean_states_per_eV_per_atom_in_ranges_from_the_fermi_level": {"−1.5 to 0 eV": 1.15, "−0.3 to 0 eV": 1.0, "0 to 0.3 eV": 0.79, "0 to 1.5 eV": 1.38}, "shares_at_the_fermi_level_percent": {"La 5d": 72, "La 4f": 9, "Au 5d": 1, "the rest": 17}, "states_at_the_fermi_level_per_eV_per_atom_of_its_element": {"La 5d": 0.78, "La 4f": 0.094, "Au 5d": 0.091, "Zn 3d": 0.008}}, "structure": {"cell": {"a": 5.399, "c": 17.896}, "sites": [["La", "4e", 0, 0, 0.2518], ["La", "8g", 0, 0.5, 0.1017], ["Au", "2a", 0, 0, 0], ["Zn", "2b", 0, 0, 0.5]], "relaxed_in": "r²SCAN", "starting_structure": "a calculated one from the Alexandria database"}, "ground_state": {"method": "r²SCAN", "program": "our DFT code", "energy_above_hull_meV_per_atom": 16, "magnetic_order": "antiferromagnetic"}, "notes_on_the_results": {"notes": ["Within 1.5 eV of the Fermi level the density of states, per eV and atom and averaged over about 0.1 eV, is highest (2.60) at the upper end of that range. Within 1.5 eV of the Fermi level it is lowest (0.75) at +0.10 eV."]}, "run_times": {"this_property": ["Our DFT code, r²SCAN single point with density of states, 2 runs (16 atoms, 147 k-points, 576-point k-mesh for the density of states, spin-polarised): 2.3 to 2.9 min each on 16 vCPUs (AMD EPYC)."]}}